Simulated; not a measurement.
{"material": "amorphous Al₂Sn₂O₇ on AlGaAs₂", "family": "amorphous insulators on silicon, germanium and other cubic channels", "design": {"channel": "AlGaAs2", "host": "Sn", "guest": "Al", "share": 0.5, "nitrogen": 0}, "what": "one periodic stack of amorphous Al₂Sn₂O₇ and AlGaAs₂(001), with two interfaces", "formula": "Al50Ga24Sn26As40O103", "method": "A stack is periodic, with two abrupt interfaces on AlGaAs₂(001), and has no native oxide, interlayer, hydrogen or fixed charge. Both of the channel's faces end in Al and Ga. The insulator has just enough extra anions to take the electrons of the faces' cut bonds. The channel is an unstrained, ordered cell of eight atoms, and not a random alloy. The insulator was melted and quenched between the faces by the learned potential PET-MAD, with every mass set to 25 u, under restraints that keep the channel whole, its back bonds free of anions, the anions apart and the film unpolarised. Then r²SCAN relaxed it for up to about eight steps at one k-point, with the channel's inner planes held, and lined up the two sides by the potentials at their atoms. The insulator's edges are medians over 6 cells of the glass alone, which PET-MAD quenched and r²SCAN relaxed. They are from PBE0 with 1/ε∞ of exact exchange, in one snapshot of PET-MAD's zero-point and 300 K vibrations. The channel's edges are HSE06's at r²SCAN's lattice, with the valence edge raised as spin–orbit coupling raises r²SCAN's. The code is our DFT code, but for the channel's lattice and spin–orbit shift and the glass's ε∞, which are VASP's.", "check_against_measurements": {"summary": "This method failed its check, against internal photoemission from one group on 12 channels and photoemission from seven groups on silicon. Between channels, a change in the insulator's conduction edge over the channel's valence edge was 0.68 eV off (root mean square), where 0.5 was allowed and predicting no change gives 0.70. A change of insulator was 0.69 eV off for electrons, against 0.64, and 0.87 for holes, against 0.92. Without silica, both were about twice as far off as predicting no change. Against internal photoemission, the conduction edges of insulators other than silica lay 0.5 eV too low on silicon, on average, and 0.5 eV too high on germanium. Barriers for holes were 0.7 eV too high on average, and Al₂O₃'s and HfO₂'s on silicon 0.9 to 2.3 eV too high. Nine of the alloy channels weren't compared, SiGe among them. The channel's gap, which the barrier for electrons subtracts, is unchecked, as are the density, the permittivity and the bonds.", "properties": {}}, "caveats": ["The potential feels no long-range field, and it sets where the ions near the interface end up, and so the interface's dipole. Melting eight pairs again in r²SCAN moved their mean barriers by up to 0.7 eV, and the standard errors leave that out.", "A stack has a gap if r²SCAN gives it over 0.3 eV at its one k-point. The others are averaged in, and the mean is unsound if they are the majority.", "By our own rule, a cell is partly crystallised if its cations' strongest Bragg peak is over half a perfect crystal's. Glassy ones have 0.15 to 0.4 of it, and some lie between.", "The hybrid's gaps of these glasses can miss those of real films by about 2 eV either way. Silica's is 9.9 eV against a measured 8.9 (Afanas'ev and Stesmans, 2000)."], "this_stack": {"electron_barrier_ev": null, "hole_barrier_ev": null, "r2scan_gap_at_one_k_point_ev": 0.075}, "mean_of_all_stacks": {"electron_barrier_ev": null, "hole_barrier_ev": null, "percent_with_a_gap": 0.0}, "partly_crystallised": false, "strongest_bragg_peak_of_the_cations": 0.204, "mean_atom_of_the_channel_faces": {"bonds_to_insulator_anions": 2.125, "bonds_to_insulator_cations": 0.25, "bonds_along_the_face": 0.0, "share_with_under_four_bonds": 0.062}, "largest_force_left_ev_angstrom": 0.068, "quench_ps": 13.8, "structure_from_learned_potential": {"lattice_angstrom": [[11.347, 0.0, 0.0], [0.0, 11.347, 0.0], [0.0, 0.0, 32.387]], "sites_fractional": [["Al", 0.0242, 0.0484, 0.4431], ["Ga", 0.2185, 0.2581, 0.4263], ["Al", 0.0154, 0.548, 0.4602], ["Ga", 0.226, 0.7114, 0.4217], ["Al", 0.5011, 0.046, 0.4549], ["Ga", 0.7289, 0.2328, 0.4356], ["Al", 0.5058, 0.5331, 0.4383], ["Ga", 0.7239, 0.7335, 0.4396], ["As", 0.105, 0.3963, 0.3888], ["As", 0.3693, 0.1241, 0.3958], ["As", 0.1214, 0.8856, 0.3967], ["As", 0.3849, 0.625, 0.3857], ["As", 0.6181, 0.3826, 0.3966], ["As", 0.8754, 0.1253, 0.3939], ["As", 0.61, 0.8846, 0.4004], ["As", 0.8806, 0.6315, 0.4], ["Al", 0.999, 0.2525, 0.3496], ["Ga", 0.2535, 0.9998, 0.3506], ["Al", 0.9948, 0.7533, 0.3524], ["Ga", 0.2474, 0.4929, 0.3474], ["Al", 0.4971, 0.2504, 0.3523], ["Ga", 0.7461, 0.9932, 0.3535], ["Al", 0.5108, 0.7623, 0.3493], ["Ga", 0.7555, 0.5037, 0.3541], ["As", 0.1246, 0.125, 0.3066], ["As", 0.3754, 0.375, 0.3066], ["As", 0.1246, 0.625, 0.3066], ["As", 0.3754, 0.875, 0.3066], ["As", 0.6246, 0.125, 0.3066], ["As", 0.8754, 0.375, 0.3066], ["As", 0.6246, 0.625, 0.3066], ["As", 0.8754, 0.875, 0.3066], ["Al", 0.0, 0.0, 0.2628], ["Ga", 0.25, 0.25, 0.2628], ["Al", 0.0, 0.5, 0.2628], ["Ga", 0.25, 0.75, 0.2628], ["Al", 0.5, 0.0, 0.2628], ["Ga", 0.75, 0.25, 0.2628], ["Al", 0.5, 0.5, 0.2628], ["Ga", 0.75, 0.75, 0.2628], ["As", 0.1246, 0.375, 0.219], ["As", 0.3754, 0.125, 0.219], ["As", 0.1246, 0.875, 0.219], ["As", 0.3754, 0.625, 0.219], ["As", 0.6246, 0.375, 0.219], ["As", 0.8754, 0.125, 0.219], ["As", 0.6246, 0.875, 0.219], ["As", 0.8754, 0.625, 0.219], ["Al", 0.0, 0.25, 0.1752], ["Ga", 0.25, 0.0, 0.1752], ["Al", 0.0, 0.75, 0.1752], ["Ga", 0.25, 0.5, 0.1752], ["Al", 0.5, 0.25, 0.1752], ["Ga", 0.75, 0.0, 0.1752], ["Al", 0.5, 0.75, 0.1752], ["Ga", 0.75, 0.5, 0.1752], ["As", 0.1246, 0.125, 0.1314], ["As", 0.3754, 0.375, 0.1314], ["As", 0.1246, 0.625, 0.1314], ["As", 0.3754, 0.875, 0.1314], ["As", 0.6246, 0.125, 0.1314], ["As", 0.8754, 0.375, 0.1314], ["As", 0.6246, 0.625, 0.1314], ["As", 0.8754, 0.875, 0.1314], ["Al", 0.0066, 0.9938, 0.0846], ["Ga", 0.2517, 0.2446, 0.0867], ["Al", 0.0134, 0.4915, 0.0865], ["Ga", 0.2514, 0.7429, 0.0831], ["Al", 0.5014, 0.9986, 0.0909], ["Ga", 0.7537, 0.2472, 0.0876], ["Al", 0.5043, 0.4968, 0.0861], ["Ga", 0.7577, 0.7449, 0.0883], ["As", 0.1336, 0.3614, 0.0386], ["As", 0.3831, 0.1189, 0.0469], ["As", 0.1323, 0.8704, 0.0361], ["As", 0.3853, 0.6133, 0.0382], ["As", 0.6274, 0.3675, 0.0421], ["As", 0.8781, 0.1231, 0.0435], ["As", 0.6243, 0.8723, 0.051], ["As", 0.8946, 0.6263, 0.0462], ["Al", 0.9855, 0.2503, 0.994], ["Ga", 0.2952, 0.9764, 0.9983], ["Al", 0.0177, 0.7299, 0.9905], ["Ga", 0.2976, 0.4475, 0.996], ["Al", 0.5116, 0.2241, 0.9986], ["Ga", 0.7183, 0.0183, 0.0084], ["Al", 0.5115, 0.7594, 0.0006], ["Ga", 0.7844, 0.4778, 0.009], ["Sn", 0.9765, 0.3039, 0.4937], ["O", 0.5987, 0.1078, 0.9807], ["O", 0.7997, 0.5468, 0.9549], ["O", 0.9111, 0.0303, 0.8097], ["O", 0.556, 0.9886, 0.5717], ["O", 0.6673, 0.2294, 0.9199], ["Sn", 0.366, 0.7135, 0.8451], ["O", 0.6704, 0.4145, 0.8198], ["O", 0.5708, 0.465, 0.7576], ["Al", 0.8343, 0.6849, 0.8592], ["O", 0.1569, 0.327, 0.7109], ["O", 0.3742, 0.8294, 0.8878], ["O", 0.0096, 0.5784, 0.6687], ["O", 0.1033, 0.4413, 0.8266], ["O", 0.3019, 0.03, 0.9458], ["O", 0.8536, 0.4399, 0.7484], ["Al", 0.4644, 0.9366, 0.6731], ["Sn", 0.0745, 0.622, 0.5464], ["O", 0.2439, 0.999, 0.7428], ["O", 0.5173, 0.5762, 0.6581], ["Sn", 0.5603, 0.1452, 0.6011], ["Sn", 0.9097, 0.6021, 0.729], ["O", 0.8104, 0.2148, 0.7999], ["Sn", 0.1528, 0.3938, 0.7704], ["O", 0.0283, 0.4573, 0.9124], ["O", 0.3056, 0.4795, 0.7542], ["O", 0.2688, 0.6545, 0.7981], ["O", 0.9942, 0.2498, 0.8589], ["Sn", 0.6512, 0.8858, 0.5323], ["Sn", 0.0997, 0.6333, 0.8221], ["Sn", 0.2478, 0.397, 0.6648], ["O", 0.7011, 0.6091, 0.6141], ["O", 0.1308, 0.8084, 0.8159], ["Al", 0.4235, 0.0171, 0.5365], ["Sn", 0.1518, 0.6914, 0.6524], ["O", 0.6214, 0.6135, 0.4652], ["Al", 0.1503, 0.5574, 0.9209], ["Al", 0.8835, 0.4317, 0.9331], ["O", 0.7589, 0.7453, 0.9021], ["O", 0.7902, 0.2758, 0.4879], ["O", 0.5429, 0.3613, 0.5133], ["O", 0.4067, 0.3159, 0.9731], ["O", 0.105, 0.8644, 0.6444], ["O", 0.1015, 0.34, 0.6293], ["O", 0.6236, 0.1396, 0.8355], ["O", 0.6662, 0.4269, 0.6798], ["Al", 0.8349, 0.1222, 0.5621], ["O", 0.4865, 0.5967, 0.8353], ["O", 0.0423, 0.7933, 0.5613], ["O", 0.0836, 0.4587, 0.5072], ["Sn", 0.275, 0.658, 0.7368], ["O", 0.534, 0.0833, 0.6603], ["O", 0.4522, 0.5645, 0.5735], ["O", 0.9898, 0.9668, 0.4846], ["Sn", 0.8672, 0.9082, 0.912], ["O", 0.0778, 0.5684, 0.7584], ["O", 0.8542, 0.1436, 0.6171], ["O", 0.7137, 0.4691, 0.5434], ["Sn", 0.5587, 0.566, 0.5239], ["O", 0.4189, 0.1651, 0.5655], ["Sn", 0.2709, 0.0941, 0.7906], ["O", 0.9305, 0.4201, 0.4519], ["O", 0.6937, 0.1937, 0.5588], ["O", 0.8842, 0.3628, 0.9824], ["O", 0.897, 0.7879, 0.9623], ["Al", 0.2551, 0.4912, 0.4939], ["Al", 0.4045, 0.9294, 0.9262], ["O", 0.769, 0.0285, 0.8803], ["O", 0.4795, 0.3507, 0.8775], ["Al", 0.7621, 0.0638, 0.8248], ["O", 0.9521, 0.2105, 0.5445], ["Sn", 0.7719, 0.2919, 0.6589], ["Sn", 0.5268, 0.9857, 0.8395], ["O", 0.1212, 0.0872, 0.8216], ["O", 0.6297, 0.7, 0.9769], ["O", 0.2919, 0.3951, 0.5411], ["Sn", 0.6523, 0.3077, 0.8675], ["Al", 0.0481, 0.2123, 0.7149], ["Al", 0.5802, 0.1174, 0.7136], ["O", 0.3899, 0.1104, 0.4912], ["O", 0.6008, 0.299, 0.6258], ["O", 0.581, 0.7333, 0.5529], ["O", 0.2919, 0.2689, 0.7798], ["O", 0.6102, 0.7191, 0.7637], ["Al", 0.185, 0.9413, 0.6957], ["Al", 0.6034, 0.5744, 0.8015], ["Sn", 0.0372, 0.9348, 0.8368], ["Al", 0.6874, 0.3185, 0.5251], ["O", 0.7656, 0.8018, 0.4932], ["O", 0.775, 0.654, 0.697], ["Al", 0.0069, 0.4745, 0.6246], ["Sn", 0.0292, 0.1649, 0.6309], ["O", 0.2041, 0.6285, 0.875], ["Sn", 0.9299, 0.8402, 0.5168], ["Al", 0.7614, 0.6964, 0.9524], ["O", 0.8828, 0.7402, 0.7678], ["Al", 0.7927, 0.5176, 0.5876], ["O", 0.5363, 0.2146, 0.7544], ["O", 0.9463, 0.5801, 0.8497], ["O", 0.5361, 0.9943, 0.9031], ["O", 0.252, 0.5682, 0.6824], ["O", 0.0907, 0.0837, 0.687], ["Sn", 0.3898, 0.2742, 0.5145], ["Sn", 0.4323, 0.3562, 0.7521], ["Al", 0.6773, 0.5812, 0.6669], ["O", 0.364, 0.4189, 0.6205], ["Sn", 0.4864, 0.7005, 0.6127], ["O", 0.4484, 0.8524, 0.8068], ["Sn", 0.3474, 0.3156, 0.9129], ["O", 0.3019, 0.744, 0.617], ["O", 0.5312, 0.965, 0.725], ["O", 0.8558, 0.4071, 0.6219], ["O", 0.7602, 0.9815, 0.9545], ["Al", 0.3019, 0.5091, 0.578], ["O", 0.0298, 0.1933, 0.949], ["O", 0.1348, 0.0743, 0.5963], ["O", 0.3146, 0.9261, 0.554], ["O", 0.1722, 0.5905, 0.454], ["O", 0.6884, 0.9267, 0.8061], ["O", 0.0233, 0.007, 0.8945], ["O", 0.1645, 0.7775, 0.71], ["O", 0.4022, 0.7661, 0.7219], ["O", 0.1094, 0.6426, 0.9627], ["Sn", 0.7187, 0.3357, 0.7638], ["Al", 0.9707, 0.1783, 0.8106], ["Sn", 0.2264, 0.9223, 0.6042], ["O", 0.154, 0.552, 0.6056], ["O", 0.4163, 0.5383, 0.4833], ["O", 0.4122, 0.3462, 0.6903], ["O", 0.825, 0.3939, 0.8847], ["O", 0.9207, 0.8179, 0.8602], ["O", 0.2182, 0.2275, 0.8919], ["Al", 0.5109, 0.4151, 0.6526], ["O", 0.9429, 0.5529, 0.5794], ["O", 0.9373, 0.2525, 0.6807], ["O", 0.2447, 0.6063, 0.5353], ["Al", 0.5034, 0.8276, 0.7551], ["O", 0.8108, 0.9668, 0.5482], ["O", 0.0869, 0.1856, 0.4597], ["Al", 0.7399, 0.777, 0.7854], ["O", 0.5397, 0.8356, 0.6434], ["O", 0.6191, 0.1374, 0.4576], ["Al", 0.6634, 0.0759, 0.9237], ["O", 0.4189, 0.8612, 0.9767], ["O", 0.3125, 0.9603, 0.6612], ["O", 0.2687, 0.4642, 0.9387], ["O", 0.3805, 0.0764, 0.8351], ["Al", 0.9753, 0.4128, 0.8611], ["O", 0.2947, 0.3466, 0.4668], ["O", 0.715, 0.2017, 0.7096], ["O", 0.5163, 0.9368, 0.4962], ["O", 0.7257, 0.6602, 0.8232], ["O", 0.9758, 0.669, 0.4955], ["Al", 0.0762, 0.1664, 0.8993], ["O", 0.0397, 0.2448, 0.7675]]}, "structure_after_r2scan": {"lattice_angstrom": [[11.347, 0.0, 0.0], [0.0, 11.347, 0.0], [0.0, 0.0, 32.387]], "sites_fractional": [["Al", 0.0207, 0.0478, 0.4428], ["Ga", 0.2151, 0.2574, 0.4275], ["Al", 0.0082, 0.549, 0.4595], ["Ga", 0.2225, 0.7139, 0.4233], ["Al", 0.4966, 0.0499, 0.4547], ["Ga", 0.7246, 0.2347, 0.4367], ["Al", 0.4991, 0.5338, 0.4382], ["Ga", 0.7184, 0.7333, 0.4394], ["As", 0.1068, 0.3933, 0.3877], ["As", 0.3658, 0.1257, 0.3966], ["As", 0.1199, 0.8865, 0.3974], ["As", 0.38, 0.6279, 0.3863], ["As", 0.6146, 0.3831, 0.3976], ["As", 0.8715, 0.1271, 0.395], ["As", 0.6083, 0.8851, 0.4005], ["As", 0.8759, 0.6325, 0.4002], ["Al", 0.996, 0.2501, 0.3495], ["Ga", 0.2523, 0.9991, 0.3504], ["Al", 0.9943, 0.7532, 0.3523], ["Ga", 0.2477, 0.4948, 0.3471], ["Al", 0.496, 0.2508, 0.3523], ["Ga", 0.7457, 0.9935, 0.3531], ["Al", 0.5091, 0.7616, 0.3493], ["Ga", 0.7532, 0.5024, 0.3538], ["As", 0.1246, 0.125, 0.3066], ["As", 0.3754, 0.375, 0.3066], ["As", 0.1246, 0.625, 0.3066], ["As", 0.3754, 0.875, 0.3066], ["As", 0.6246, 0.125, 0.3066], ["As", 0.8754, 0.375, 0.3066], ["As", 0.6246, 0.625, 0.3066], ["As", 0.8754, 0.875, 0.3066], ["Al", 0.0, 0.0, 0.2628], ["Ga", 0.25, 0.25, 0.2628], ["Al", 0.0, 0.5, 0.2628], ["Ga", 0.25, 0.75, 0.2628], ["Al", 0.5, 0.0, 0.2628], ["Ga", 0.75, 0.25, 0.2628], ["Al", 0.5, 0.5, 0.2628], ["Ga", 0.75, 0.75, 0.2628], ["As", 0.1246, 0.375, 0.219], ["As", 0.3754, 0.125, 0.219], ["As", 0.1246, 0.875, 0.219], ["As", 0.3754, 0.625, 0.219], ["As", 0.6246, 0.375, 0.219], ["As", 0.8754, 0.125, 0.219], ["As", 0.6246, 0.875, 0.219], ["As", 0.8754, 0.625, 0.219], ["Al", 0.0, 0.25, 0.1752], ["Ga", 0.25, 0.0, 0.1752], ["Al", 0.0, 0.75, 0.1752], ["Ga", 0.25, 0.5, 0.1752], ["Al", 0.5, 0.25, 0.1752], ["Ga", 0.75, 0.0, 0.1752], ["Al", 0.5, 0.75, 0.1752], ["Ga", 0.75, 0.5, 0.1752], ["As", 0.1246, 0.125, 0.1314], ["As", 0.3754, 0.375, 0.1314], ["As", 0.1246, 0.625, 0.1314], ["As", 0.3754, 0.875, 0.1314], ["As", 0.6246, 0.125, 0.1314], ["As", 0.8754, 0.375, 0.1314], ["As", 0.6246, 0.625, 0.1314], ["As", 0.8754, 0.875, 0.1314], ["Al", 0.0043, 0.9949, 0.0852], ["Ga", 0.2494, 0.2469, 0.0874], ["Al", 0.0112, 0.493, 0.0865], ["Ga", 0.2495, 0.7439, 0.0839], ["Al", 0.4998, 0.9999, 0.0909], ["Ga", 0.7517, 0.2488, 0.0882], ["Al", 0.5019, 0.4983, 0.0863], ["Ga", 0.7559, 0.7463, 0.0889], ["As", 0.129, 0.3614, 0.0383], ["As", 0.3771, 0.1187, 0.047], ["As", 0.1268, 0.8696, 0.0366], ["As", 0.3801, 0.6139, 0.0383], ["As", 0.6235, 0.3678, 0.0422], ["As", 0.8753, 0.1244, 0.0438], ["As", 0.6219, 0.8723, 0.0507], ["As", 0.8907, 0.6275, 0.0455], ["Al", 0.9794, 0.2523, 0.9945], ["Ga", 0.2858, 0.9775, 0.9995], ["Al", 0.0118, 0.7314, 0.9908], ["Ga", 0.2906, 0.45, 0.9964], ["Al", 0.5053, 0.2259, 0.0], ["Ga", 0.7138, 0.0221, 0.0098], ["Al", 0.5051, 0.7603, 0.0016], ["Ga", 0.7793, 0.4786, 0.0094], ["Sn", 0.9715, 0.3034, 0.4937], ["O", 0.5944, 0.1118, 0.9809], ["O", 0.7922, 0.5474, 0.9545], ["O", 0.8971, 0.0322, 0.8097], ["O", 0.5472, 0.9917, 0.5712], ["O", 0.6695, 0.2306, 0.9194], ["Sn", 0.3538, 0.7156, 0.8458], ["O", 0.6529, 0.4129, 0.8196], ["O", 0.5582, 0.4754, 0.7577], ["Al", 0.824, 0.6838, 0.8606], ["O", 0.1454, 0.3337, 0.7112], ["O", 0.3786, 0.8392, 0.8857], ["O", 0.001, 0.5836, 0.6695], ["O", 0.0979, 0.4461, 0.827], ["O", 0.2891, 0.0286, 0.9461], ["O", 0.8386, 0.439, 0.7485], ["Al", 0.4528, 0.931, 0.6765], ["Sn", 0.0639, 0.6235, 0.5461], ["O", 0.2406, 0.0061, 0.7427], ["O", 0.5057, 0.5782, 0.6596], ["Sn", 0.5507, 0.1455, 0.6021], ["Sn", 0.8975, 0.6018, 0.7306], ["O", 0.7965, 0.2158, 0.8003], ["Sn", 0.143, 0.3981, 0.7707], ["O", 0.0203, 0.4609, 0.9119], ["O", 0.2948, 0.4872, 0.7544], ["O", 0.2591, 0.6669, 0.7965], ["O", 0.9853, 0.2532, 0.8581], ["Sn", 0.6431, 0.8904, 0.5314], ["Sn", 0.0898, 0.6373, 0.8215], ["Sn", 0.237, 0.4043, 0.6654], ["O", 0.6865, 0.6144, 0.6157], ["O", 0.1174, 0.8122, 0.8163], ["Al", 0.4158, 0.0216, 0.536], ["Sn", 0.1422, 0.697, 0.6524], ["O", 0.6151, 0.6137, 0.4652], ["Al", 0.1438, 0.5591, 0.9209], ["Al", 0.8749, 0.432, 0.933], ["O", 0.7486, 0.7467, 0.9028], ["O", 0.7845, 0.2825, 0.4894], ["O", 0.5349, 0.365, 0.5136], ["O", 0.3986, 0.3151, 0.9735], ["O", 0.0961, 0.8684, 0.644], ["O", 0.0912, 0.3467, 0.6294], ["O", 0.6095, 0.1359, 0.8353], ["O", 0.6545, 0.4274, 0.6805], ["Al", 0.8255, 0.1258, 0.5621], ["O", 0.4723, 0.598, 0.8353], ["O", 0.0328, 0.7951, 0.5612], ["O", 0.0733, 0.4609, 0.5086], ["Sn", 0.2758, 0.6687, 0.7357], ["O", 0.5233, 0.0828, 0.6609], ["O", 0.4447, 0.5686, 0.5737], ["O", 0.9831, 0.967, 0.4846], ["Sn", 0.8567, 0.9078, 0.9128], ["O", 0.062, 0.5696, 0.759], ["O", 0.8451, 0.1498, 0.6172], ["O", 0.7026, 0.4747, 0.5449], ["Sn", 0.55, 0.5697, 0.5235], ["O", 0.4099, 0.1687, 0.5665], ["Sn", 0.26, 0.0987, 0.7917], ["O", 0.9312, 0.417, 0.4506], ["O", 0.6844, 0.198, 0.5597], ["O", 0.8778, 0.364, 0.9822], ["O", 0.8903, 0.7881, 0.9617], ["Al", 0.2469, 0.4945, 0.4941], ["Al", 0.3965, 0.931, 0.9286], ["O", 0.7556, 0.024, 0.8805], ["O", 0.4703, 0.3451, 0.8783], ["Al", 0.7475, 0.0602, 0.8255], ["O", 0.9456, 0.2122, 0.5453], ["Sn", 0.7628, 0.2938, 0.6588], ["Sn", 0.5104, 0.9843, 0.8435], ["O", 0.1067, 0.0876, 0.8196], ["O", 0.6206, 0.7009, 0.9763], ["O", 0.2846, 0.3999, 0.5422], ["Sn", 0.6426, 0.3065, 0.8676], ["Al", 0.0372, 0.2173, 0.7152], ["Al", 0.5748, 0.1204, 0.7127], ["O", 0.386, 0.1164, 0.4915], ["O", 0.5885, 0.3009, 0.6266], ["O", 0.5744, 0.7373, 0.5526], ["O", 0.2832, 0.2733, 0.7796], ["O", 0.599, 0.7208, 0.7649], ["Al", 0.1766, 0.9499, 0.6962], ["Al", 0.5915, 0.5761, 0.8026], ["Sn", 0.0228, 0.9375, 0.8371], ["Al", 0.6791, 0.3232, 0.5259], ["O", 0.7579, 0.8044, 0.4932], ["O", 0.766, 0.6542, 0.6974], ["Al", 0.9962, 0.4812, 0.6253], ["Sn", 0.0208, 0.1713, 0.6306], ["O", 0.198, 0.6334, 0.8742], ["Sn", 0.9216, 0.8423, 0.5167], ["Al", 0.7535, 0.6961, 0.9532], ["O", 0.8703, 0.7406, 0.7687], ["Al", 0.7811, 0.5248, 0.5888], ["O", 0.5371, 0.2285, 0.7528], ["O", 0.9376, 0.5826, 0.8486], ["O", 0.5262, 0.0016, 0.9061], ["O", 0.244, 0.576, 0.6828], ["O", 0.0818, 0.0886, 0.6877], ["Sn", 0.3818, 0.2785, 0.5156], ["Sn", 0.4226, 0.3646, 0.753], ["Al", 0.6646, 0.5819, 0.6688], ["O", 0.3535, 0.4255, 0.6213], ["Sn", 0.4841, 0.7021, 0.6129], ["O", 0.4363, 0.8572, 0.807], ["Sn", 0.3375, 0.314, 0.9142], ["O", 0.2952, 0.7475, 0.6175], ["O", 0.5271, 0.9719, 0.7266], ["O", 0.844, 0.4149, 0.6234], ["O", 0.7575, 0.9867, 0.9555], ["Al", 0.2932, 0.5158, 0.5783], ["O", 0.0214, 0.1976, 0.9486], ["O", 0.1313, 0.0808, 0.5979], ["O", 0.3046, 0.9326, 0.5538], ["O", 0.1651, 0.5896, 0.454], ["O", 0.6755, 0.923, 0.8064], ["O", 0.0114, 0.0106, 0.8942], ["O", 0.1609, 0.7847, 0.7101], ["O", 0.4008, 0.7831, 0.7205], ["O", 0.1044, 0.6492, 0.9611], ["Sn", 0.7043, 0.3346, 0.7642], ["Al", 0.9565, 0.1809, 0.8104], ["Sn", 0.2205, 0.9261, 0.6047], ["O", 0.1436, 0.5579, 0.6061], ["O", 0.4087, 0.5432, 0.4834], ["O", 0.3998, 0.3511, 0.6914], ["O", 0.8168, 0.3992, 0.8836], ["O", 0.9086, 0.8187, 0.8602], ["O", 0.2085, 0.23, 0.8903], ["Al", 0.4995, 0.4169, 0.6534], ["O", 0.9311, 0.5596, 0.5805], ["O", 0.9292, 0.2586, 0.6803], ["O", 0.2351, 0.61, 0.5355], ["Al", 0.5003, 0.8375, 0.7571], ["O", 0.8017, 0.9708, 0.5482], ["O", 0.0835, 0.1848, 0.4607], ["Al", 0.7288, 0.7767, 0.7875], ["O", 0.5312, 0.8383, 0.644], ["O", 0.6181, 0.1364, 0.4597], ["Al", 0.6569, 0.0787, 0.9261], ["O", 0.4105, 0.8612, 0.9777], ["O", 0.3039, 0.9649, 0.6617], ["O", 0.2615, 0.4653, 0.9382], ["O", 0.369, 0.0809, 0.836], ["Al", 0.9677, 0.4163, 0.8612], ["O", 0.2872, 0.3499, 0.468], ["O", 0.711, 0.1985, 0.7082], ["O", 0.5073, 0.939, 0.4959], ["O", 0.7148, 0.6581, 0.8245], ["O", 0.9678, 0.671, 0.4951], ["Al", 0.0665, 0.17, 0.8993], ["O", 0.027, 0.2502, 0.7678]]}, "definitions": "The barrier for holes is the channel's valence edge less the insulator's, and that for electrons is the insulator's conduction edge less the channel's. By our own rule, the glass's valence edge passes over one filled level for every 20 anions, which in oxides usually puts it 0.2 to 0.7 eV under the highest, and with nitrogen can put it further. Its conduction edge passes over up to as many empty levels that are spread over fewer than ten atoms.", "notes_on_the_results": {"why_null": "Most of this design's stacks have no gap, so charge can cross their interfaces and pin the line-up. The mean barriers are left null, as are those of each stack with no gap."}, "run_times": ["r²SCAN and HSE06 on the channel's crystal in our DFT code (8 atoms): 41 s on 16 vCPUs (AMD EPYC).", "melt, quench and vibrations of the glass with PET-MAD, 6 runs (121 atoms): 2,527 to 3,013 s each on 4 vCPUs (AMD EPYC).", "r²SCAN relaxation of the glass in our DFT code, 6 runs (121 atoms): 102 to 208 s each on 16 vCPUs (AMD EPYC, Intel Xeon).", "levels of the glass in our DFT code, once with HSE06 and twice with dielectric-dependent PBE0, 6 runs (121 atoms): 276 to 430 s each on 16 vCPUs (AMD EPYC, Intel Xeon).", "melt and quench of the insulator on the channel with PET-MAD, 10 runs (243 atoms): 783 to 2,420 s each on 16 vCPUs (AMD EPYC, Intel Xeon).", "r²SCAN relaxation of the stack in our DFT code, 10 runs (243 atoms): 183 to 547 s each on 16 vCPUs (AMD EPYC, Intel Xeon)."]}